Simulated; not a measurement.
{"formula": "Cs2HfF6", "space_group": "P-3m1", "property": "the optical frequencies, with the atoms that move in each", "method": {"name": "lattice dynamics at Γ, starting from the crystal as relaxed in AM05", "program": "VASP 6.6.1", "run_in": "AM05", "as_run": ["VASP calculated the vibrations at Γ from displacements in AM05, for the relaxed crystal."], "in_general": "The harmonic frequencies at the zone centre of the primitive cell are calculated in the ground state's own method and magnetic order, for a metal or an insulator. They leave out the longitudinal shift, anharmonicity and the rest of the zone, so they can't show that a crystal is stable. Against 15 or more crystals' measurements, r²SCAN's and HSE06's highest frequency was typically 2 or 3% off, more if soft. Our DFT code gives the force constants, or VASP the forces on displaced atoms, from which our own scripts take them. The scripts impose the crystal's symmetry and the acoustic sum rule, and find the modes."}, "notes": ["VASP calculated the vibrations at Γ from displacements in AM05, for the relaxed crystal."], "structure": {"cell": {"a": 6.437, "c": 5.165}, "sites": [["Cs", "2d", "1/3", "2/3", 0.3076], ["Hf", "1a", 0, 0, 0], ["F", "6i", 0.1497, 0.8503, 0.7843]], "relaxed_in": "AM05", "starting_structure": "a measured one from the Crystallography Open Database"}, "values": {"lowest_optical_vibration_at_Γ_in_cm⁻¹": 40, "highest_vibration_at_Γ_without_the_longitudinal_shift_in_cm⁻¹": 576}, "notes_on_the_results": {"notes": ["Optical vibrations at Γ in cm⁻¹, each with the element that has the largest share of its kinetic energy: 40 (52% Cs), 41 (100% Cs), 42 (100% F), 56 (×2, 78% F), 56 (×2, 52% Cs), 57 (×2, 77% Cs), 124 (×2, 100% F), 136 (100% F), 165 (73% F), 193 (×2, 72% F), 227 (×2, 100% F), 238 (100% F), 459 (85% F), 462 (×2, 83% F), 470 (×2, 100% F), 576 (100% F). In a polar crystal these are the transverse frequencies.", "Each element's frequency in cm⁻¹, if one of its atoms moved in every primitive cell, all in step, with the other atoms held, as a root mean square over sites and directions: Cs 46, Hf 210 and F 298. The root mean square of all the frequencies at Γ, with the three acoustic ones as zero, is 254 cm⁻¹."]}, "run_times": {"this_calculation": ["VASP, AM05 forces in one displaced cell for Γ phonons, 7 runs (9 atoms, 60 k-points): 4.1 to 7.8 min each on 16 vCPUs, summing to 41 min."]}}